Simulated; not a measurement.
{"formula": "Cu3TaSe2S2", "space_group": "Cmm2", "property": "quasiparticle band gap", "method": {"name": "G₀W₀ from r²SCAN with the DFT code's correction for the incomplete basis, without phonons or spin–orbit coupling, but for the values that name the coupling", "program": "The DFT code, with the basis correction from", "known_error": "In our tests on 40 compounds of Cu, G₀W₀ from r²SCAN with the basis correction and the self-energy's diagonal alone missed 26 measured band gaps by 0.3 eV on average (by 14% in the median) and by 0.8 at worst, and was too wide in 6 and too narrow in 20. It lay from 0.19 eV below to 0.78 eV above the 14 measured optical gaps, which excitons can lower, and differed from them by 7% in the median. Spin–orbit coupling was included in those tests."}, "notes": ["For the gap with spin–orbit coupling, each band edge is moved as the coupling moves it in r²SCAN.", "Excitons absorb light below this gap: by some tens of meV in a covalent semiconductor, by up to several tenths of an eV in an oxide, and by 1 to 4 eV where molecular ions or separate groups, such as NO₂⁻ or VO₄³⁻, hold them.", "Coordinates of k are in the reciprocal axes of the conventional cell."], "structure": {"cell": {"a": 7.772, "b": 8.015, "c": 5.574}, "sites": [["Cu", "2a", 0, 0, 0], ["Cu", "4c", 0.25, 0.25, 0.4826], ["Ta", "2a", 0, 0, 0.4961], ["Se", "4d", 0.258, 0, 0.7446], ["S", "4e", 0, 0.2335, 0.2534]], "relaxed_in": "r²SCAN", "starting_structure": "a calculated one from the Materials Project"}, "values": {"band_gap_eV": 2.8, "gap_type": "indirect", "valence_top_at": "zone-boundary point k = (0, 1, 0.5)", "conduction_bottom_at": "zone-boundary point k = (0, 0, 0.5)", "least_direct_gap_eV": 3.26, "least_direct_gap_at": "zone-boundary point k = (0, 0, 0.5)", "numerical_error_eV": 0.25, "quasiparticle_weight_at_valence_top": 0.73, "quasiparticle_weight_at_conduction_bottom": 0.76, "gap_between_the_same_states_in_r²SCAN_eV": 1.88, "gap_between_the_same_states_with_bare_exchange_eV": 10.1, "band_gap_with_spin_orbit_eV": 2.78, "least_direct_gap_with_spin_orbit_eV": 3.24}, "ground_state": {"method": "r²SCAN", "program": "dft", "energy_above_hull_meV_per_atom": 0, "band_gap_eV": 1.88, "band_gap_with_spin_orbit_eV": 1.85, "magnetic_order": "none"}, "notes_on_the_results": {"notes": ["On 32 k-points, with the screening and the empty bands cut off at 100 eV, G₀W₀'s gap is an unconverged 2.61 eV between the final edge states. Extrapolating the mesh, from 16 and 32 points, changes that by 0.00 eV. The DFT code's own correction for the incomplete basis, taken from two further runs on that finer mesh, one without it and one with it and with the program's own choice of bands and screening cutoff, changes it by +0.19 eV. The numerical error is about ±0.25 eV, mostly from the basis. The basis's share of that error isn't measured for this crystal, but is taken as 40% of the correction, and at least 0.25 eV.", "The compact d levels of Cu converge very slowly with the basis in GW, so where they form a band edge, the gap rests on the DFT code's correction for that basis, and may be off by a few tenths of an eV.", "As is usual, this G₀W₀ takes only the self-energy's diagonal, and linearises the quasiparticle equation. The weights Z are from the runs without the basis correction.", "The DFT code gives the quasiparticle levels and their correction for the basis, and our own scripts extrapolate them in k-points and interpolate them onto a denser mesh of k-points."]}, "run_times": {"this_property": ["G₀W₀@r²SCAN quasiparticle energies with their ground state, 2 runs (8 atoms, 451 bands, 100 eV screening cutoff): 38 s (16 k-points) and 72 s (32 k-points) on 4 vCPUs (Intel Xeon).", "r²SCAN single point with band energies, 2 runs (8 atoms, 48 k-points): 10 s (bands at 2 k-points) and 11 s (bands at 8 k-points) on 4 vCPUs (Intel Xeon).", "G₀W₀@r²SCAN quasiparticle energies without the basis correction, with their ground state (8 atoms, 32 k-points, 451 bands, 100 eV screening cutoff): 44 s on 4 vCPUs (Intel Xeon).", "G₀W₀@r²SCAN quasiparticle energies with the basis correction, with their ground state (8 atoms, 32 k-points, 303 bands, 101 eV screening cutoff): 47 s on 4 vCPUs (Intel Xeon).", "r²SCAN+SOC single point with band energies (8 atoms, 48 k-points, with a search for the band edges over many further k-points): 20 s on 16 vCPUs (Intel Xeon).", "Together these used 20 vCPU-minutes."]}}